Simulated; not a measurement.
{"formula": "CrSiTe3", "space_group": "R-3", "property": "lattice thermal conductivity", "of": {"temperature_K": 600}, "method": {"name": "the phonons' Boltzmann equation with three-phonon, four-phonon and isotope scattering but none by spins, and wave-like tunnelling between branches, on forces from r²SCAN+rVV10", "program": "The DFT code, phono3py 4.13 and FourPhonon 1.3, with our own scripts for the force constants", "known_error": "In our test of r²SCAN+rVV10 near 300 K on 14 crystals of layers or chains, and none of molecules, it was typically a factor of 1.4 from the measured value, and mostly too high. None of those was a metal or a magnet, or held hydrogen."}, "notes": ["The crystal is taken as perfectly ordered, and any mixing of its elements on one kind of site, as in a solid solution, would usually lower the conductivity, and greatly if their masses differ widely.", "The conductivity is a mean over directions, for the perfect lattice as it is at 0 K, whether or not that survives to this temperature.", "The force constants were fitted to the forces in 142 randomly displaced supercells, with Born charges found by perturbation theory with PBEsol+U, on the crystal as relaxed in that, with a U of 2.8 eV on Cr.", "Across weak bonds the value is the least sure: in three layered crystals, other random supercells moved it by 11 to 24%, and the ratio of the best direction to the worst by up to 37%.", "The forces are those of the ferromagnetic state that was calculated, at 0 K. Heat that the spins carry is left out, and so is their scattering of phonons. That scattering would lower the lattice's part, above all where the spins are disordered. In our test at 300 K, MnF₂, MnO and MnTe, and NiO and Fe₂O₃ with a U, came out at 0.7 to 1.4 times their measured conductivities, but Cr₂O₃ at 3.4 times.", "The strongest bonds set the cubic forces' share, which says little of a loosely held atom.", "The carriers' medians are weighted by the heat that each mode carries, and that of the free path needn't be the product of the other two. These medians follow whichever modes still carry the heat, so more scattering can raise them.", "The carriers' speed along a direction is only its part that way, and the figures that name no direction are of the mean.", "Branches are counted from the lowest at each wavevector.", "The phonons' mesh has 1,089 wavevectors, and a listed mode's share of the heat is that of all its equivalent wavevectors together. The modes nearest Γ also stand for the longer waves that the mesh misses, so their shares, and those of the lowest frequencies, depend on the mesh.", "Tunnelling between branches is in the conductivity, and is left out of the shares of the heat and of the medians.", "The grains' walls are taken to scatter every phonon. The values by axis within one grain have the bulk crystal's tunnelling.", "The heat capacity and the diffusivity too are the vibrations' alone.", "Wavevectors q are in the reciprocal axes of the conventional cell.", "The values leave out spin–orbit coupling.", "The remaining notes are on the crystal's structure and ground state.", "Without a U, the gap in r²SCAN+rVV10 of a compound with moments on an open d shell can be several times too narrow.", "With spin–orbit coupling a gap in r²SCAN+rVV10 is usually too narrow, so it needn't be nearer the real one than the gap without.", "r²SCAN+rVV10 can choose the wrong magnetic order, or give one to a crystal that really has none."], "caution": "Some of these results are doubtful; see the notes after them.", "values": {"conductivity_W_per_m_K": 5.2, "conductivity_by_axis_W_per_m_K": {"a": 7.5, "b": 7.5, "c": 0.78}, "isotopically_pure_conductivity_W_per_m_K": 5.3, "conductivity_in_100_nm_grains_W_per_m_K": 3.4, "conductivity_by_axis_within_one_100_nm_grain_W_per_m_K": {"a": 4.8, "b": 4.8, "c": 0.51}, "frequency_below_which_heat_is_carried_in_100_nm_grains_cm-1": {"50%": 50, "90%": 82}, "percent_of_heat_by_the_lowest_three_branches_in_100_nm_grains": 73, "lattice_thermal_diffusivity_mm2_per_s": 3.6, "isochoric_heat_capacity_MJ_per_m3_K": 1.45, "heat_carriers": {"median_free_path_nm": 50, "median_speed_km_per_s": 2.1, "median_lifetime_ps": 21, "percent_of_heat_capacity_that_carries_half_the_heat": 2.3}, "heat_carriers_along_the_best_direction": {"median_speed_km_per_s": 1.8, "median_lifetime_ps": 20, "percent_of_heat_capacity_that_carries_half_the_heat": 1.5}, "heat_carriers_along_the_worst_direction": {"median_speed_km_per_s": 1.0, "median_lifetime_ps": 30, "percent_of_heat_capacity_that_carries_half_the_heat": 0.22}, "frequency_below_which_heat_is_carried_cm-1": {"50%": 44, "90%": 78}, "percent_of_heat_by_frequency_cm-1": {"0 to 20": 8, "20 to 30": 18, "30 to 40": 14, "40 to 50": 20, "50 to 60": 15, "60 to 70": 11, "70 to 80": 6, "80 to 90": 5, "over 90": 3}, "percent_of_heat_by_branch": {"1": 19, "2": 28, "3": 32, "4": 7, "5": 3, "6": 3, "7 to 30": 7}, "modes_that_carry_the_most_heat": [{"branch": 3, "at": "q = (1/11, 0, 0)", "equivalent_wavevectors": 6, "frequency_cm-1": 22, "speed_km_per_s": 4.2, "lifetime_ps": 71, "percent_of_heat": 3.6}, {"branch": 3, "at": "q = (1/11, 0, 1/3)", "equivalent_wavevectors": 6, "frequency_cm-1": 24, "speed_km_per_s": 3.9, "lifetime_ps": 48, "percent_of_heat": 1.9}, {"branch": 3, "at": "q = (0, 1/11, 1/3)", "equivalent_wavevectors": 6, "frequency_cm-1": 24, "speed_km_per_s": 3.9, "lifetime_ps": 46, "percent_of_heat": 1.9}, {"branch": 2, "at": "q = (1/11, 0, 0)", "equivalent_wavevectors": 6, "frequency_cm-1": 14, "speed_km_per_s": 2.7, "lifetime_ps": 57, "percent_of_heat": 1.2}, {"branch": 3, "at": "q = (1/11, 1/11, 0)", "equivalent_wavevectors": 6, "frequency_cm-1": 37, "speed_km_per_s": 4.0, "lifetime_ps": 32, "percent_of_heat": 1.2}, {"branch": 3, "at": "q = (2/11, −1/11, 1/3)", "equivalent_wavevectors": 6, "frequency_cm-1": 37, "speed_km_per_s": 3.9, "lifetime_ps": 33, "percent_of_heat": 1.1}, {"branch": 2, "at": "q = (0, 1/11, 1/3)", "equivalent_wavevectors": 6, "frequency_cm-1": 15, "speed_km_per_s": 2.6, "lifetime_ps": 55, "percent_of_heat": 1.0}, {"branch": 2, "at": "q = (1/11, 0, 1/3)", "equivalent_wavevectors": 6, "frequency_cm-1": 15, "speed_km_per_s": 2.6, "lifetime_ps": 55, "percent_of_heat": 1.0}], "heat_capacity_weighted_anharmonic_linewidth_percent_of_frequency": 2.8, "that_linewidth_without_four_phonon_scattering_percent": 1.0, "cubic_forces_at_classical_thermal_displacements_percent_of_harmonic": 24, "four_phonon_percent_of_heat_carrying_phonons_scattering": 10, "tunnelling_percent_of_conductivity": 2}, "structure": {"cell": {"a": 6.81, "c": 20.846}, "sites": [["Cr", "6c", 0, 0, 0.166], ["Si", "6c", 0, 0, 0.4455], ["Te", "18f", 0.0023, 0.3612, 0.4174]], "relaxed_in": "r²SCAN+rVV10", "starting_structure": "a calculated one from the Materials Project"}, "ground_state": {"method": "r²SCAN+rVV10", "program": "dft", "energy_above_hull_meV_per_atom": 0, "magnetic_order": "ferromagnetic"}, "notes_on_the_results": {"notes": ["The conductivity would be 14% higher without four-phonon scattering, and 6% lower in the relaxation-time approximation.", "Our own correction for the longest sound waves, which phono3py's mesh samples poorly, gives 6% of the conductivity.", "Tunnelling isn't calculated again for the mean values without four-phonon scattering, with one isotope of each element and in grains, but is held at 0.12 W/(m K).", "By the fitted force constants, the lowest optical mode at Γ is 80 cm⁻¹, moving the atoms mostly perpendicular to c, with 87% of its kinetic energy on Te and 13% on Cr; and the lowest mode of the waves that double the cell, at q = (0, 0, 3/2), is 20 cm⁻¹, moving the atoms mostly perpendicular to c, with 82% of its kinetic energy on Te and 12% on Cr. Under 40 cm⁻¹ the fit can be off by tens of cm⁻¹, and can hide a weak instability.", "A separate calculation of its harmonic spectrum, by frozen waves, found no imaginary mode at its own wavevectors."]}, "run_times": {"this_property": ["Drawing of randomly displaced supercells: 1 s on 4 vCPUs (AMD EPYC).", "r²SCAN+rVV10 single point, 146 runs (spin-polarised): from 13 s (30 atoms, 2×2×2 k-mesh) to 79 s (50 atoms, 18 k-points) on 16 vCPUs (AMD EPYC), summing to 66 min.", "PBEsol+U single point, 13 runs (10 atoms, spin-polarised): from 6 s (25 k-points, light settings) to 29 s (50 k-points) on 4 vCPUs (AMD EPYC), summing to 3.4 min.", "PBEsol+U search for the lowest filling of the orbitals, 2 runs (10 atoms, 16 k-points, spin-polarised, light settings): 4 to 67 s each on 4 vCPUs (AMD EPYC).", "PBEsol+U relaxation, 2 runs (10 atoms, spin-polarised): 16 s (81 k-points, 7 steps) and 17 s (196 k-points, 5 steps) on 16 vCPUs (AMD EPYC).", "PBEsol+U single point with band energies, 2 runs (10 atoms, 196 k-points, spin-polarised): 11 s (bands at 32 k-points) and 14 s (bands at 92 k-points) on 16 vCPUs (AMD EPYC).", "PBEsol+U single point with band energies (10 atoms, 196 k-points, bands at 15 k-points, spin-polarised): 24 s on 4 vCPUs (AMD EPYC).", "PBEsol+U DFPT permittivity and Born charges with their ground state, 2 runs (10 atoms, spin-polarised): 9.0 min (196 k-points, 840-point k-mesh for the field's response in a reduced basis) and 2.3 h (648 k-points) on 32 vCPUs (Intel Xeon).", "phono3py and FourPhonon, phonon Boltzmann transport with three-phonon scattering and randomly sampled four-phonon processes, after a fit of force constants to given forces (10 atoms, 1,089 three-phonon q-points): 3.8 min on 16 vCPUs (AMD EPYC).", "Together these used 96 vCPU-hours."]}}